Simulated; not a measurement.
{"formula": "Zn2InAsO6", "space_group": "C2/c", "property": "band gap", "method": {"name": "HSE06, without phonons or spin–orbit coupling, but for the values that name the coupling", "program": "dft", "known_error": "In our tests on 31 oxides and halides of Zn, Cd, Ga, In, Ge, Sn or Sb, HSE06's gap was nearly always narrower than the measured one, by 0.55 eV on average."}, "notes": ["Coordinates of k are in the reciprocal axes of the conventional cell."], "values": {"band_gap_eV": 3.23, "gap_type": "indirect", "valence_top_at": "zone-boundary point k = (1, 0, 0)", "conduction_bottom_at": "Γ", "least_direct_gap_eV": 3.35, "least_direct_gap_at": "Γ", "band_gap_with_spin_orbit_eV": 3.23}, "structure": {"cell": {"a": 9.449, "b": 9.029, "c": 5.34, "beta": 97.03}, "sites": [["Zn", "8f", 0.1768, 0.0937, 0.2956], ["In", "4e", 0, 0.4096, 0.25], ["As", "4e", 0, 0.7735, 0.25], ["O", "8f", 0.1026, 0.2453, 0.0578], ["O", "8f", 0.1126, 0.3956, 0.6337], ["O", "8f", 0.1236, 0.0983, 0.6407]], "relaxed_in": "r²SCAN", "starting_structure": "a calculated one from the Alexandria database"}, "ground_state": {"method": "r²SCAN", "program": "dft", "energy_above_hull_meV_per_atom": 50, "band_gap_eV": 2.04, "magnetic_order": "none"}, "notes_on_the_results": {"notes": ["Spin–orbit coupling doesn't change the gap in r²SCAN on this structure, and so is taken not to change HSE06's."]}, "run_times": {"this_property": ["HSE06 single point with band energies (20 atoms, 50 k-points, bands at 7 k-points): 25 s on 16 vCPUs (AMD EPYC).", "r²SCAN+SOC single point with band energies (20 atoms, 48 k-points, with a search for the band edges over many further k-points): 14 s on 16 vCPUs (AMD EPYC).", "Together these used 10 vCPU-minutes.", "Of these, the runs added for a study of the band edges with spin–orbit coupling (methods run: r²SCAN+SOC) used 3.7 vCPU-minutes.", "A calculation may also rest on runs that weren't added for it."]}}